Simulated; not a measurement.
{"formula": "Ca3YHf2As6", "space_group": "C2/m", "property": "relaxed structure and formation energy", "method": {"name": "r²SCAN", "program": "dft", "known_error": "On compounds other than oxides and halides in our tests, it missed measured formation enthalpies by 0.06 eV per atom and volumes by 1.6% on average. Its competing phases and elements may have used any of our builds. Put on one zero, their energies agreed within 0.13 meV per atom in nine of ten, but about one magnetic run in fifty ended in another state."}, "notes": ["A learned potential took the relaxation's first steps, and DFT finished it. No distortion of lower symmetry was looked for, except any that an order of spins or orbitals brings, so the crystal may be unstable against one.", "The values with spin–orbit coupling rest on a further run, with no atom moved. All the others leave it out.", "The hull is built from a list of measured and predicted phases of these elements, in the same method. Most of those were relaxed by a learned potential and then loosely by DFT, which in a few left the potential's cell as it was.", "In our tests the cohesive energies of 22 transition metals missed by 0.4 eV per atom on average, and a compound carries its elements' errors in proportion.", "The states at the Fermi level are averaged over about 0.1 eV.", "A label such as Ca1 counts that element's sites, in the structure's order.", "Our list of phases has no other structure of this formula, so none was compared."], "structure": {"cell": {"a": 6.944, "b": 12.03, "c": 7.195, "beta": 108.83}, "sites": [["Ca", "2a", 0, 0, 0], ["Ca", "4g", 0, 0.3372, 0], ["Y", "2d", 0, 0.5, 0.5], ["Hf", "4h", 0, 0.1675, 0.5], ["As", "4i", 0.2281, 0, 0.7263], ["As", "8j", 0.2501, 0.1736, 0.2723]], "relaxed_in": "r²SCAN", "before_relaxation": {"source": "a calculated one from the Alexandria database", "space_group": "C2/m", "cell": {"a": 6.954, "b": 12.063, "c": 7.238, "beta": 108.81}, "sites": [["Ca", "2a", 0, 0, 0], ["Ca", "4g", 0, 0.3374, 0], ["Y", "2d", 0, 0.5, 0.5], ["Hf", "4h", 0, 0.1676, 0.5], ["As", "4i", 0.2279, 0, 0.7262], ["As", "8j", 0.2499, 0.1736, 0.272]]}}, "values": {"formation_energy_eV_per_atom": -1.396, "energy_above_hull_meV_per_atom": 27, "cohesive_energy_eV_per_atom": 4.76, "band_gap_eV": 0.0, "states_at_fermi_level_per_eV_per_atom": 0.22, "unenhanced_sommerfeld_coefficient_mJ_per_K2_per_mol_of_atoms": 0.52, "density_g_per_cm3": 5.93, "volume_Å3_per_atom": 23.7, "magnetic_order": "none", "formation_energy_with_spin_orbit_eV_per_atom": -1.397, "band_gap_with_spin_orbit_eV": 0.0, "states_at_fermi_level_with_spin_orbit_per_eV_per_atom": 0.22, "dimensions_of_bonding": 3, "is_polar": false, "nearest_neighbours_Å": {"Hf–As": 2.74, "Y–As": 2.86, "Ca–As": 2.9}, "neighbours": {"Ca1": "6 As (2 at 2.90 and 4 at 3.00 Å) [CaAs₆ octahedron, angles 83 to 97°]", "Ca2": "6 As (2 at 2.92, 2 at 2.98 and 2 at 3.01 Å) [CaAs₆ octahedron, angles 83 to 98°]", "Y": "6 As (2 at 2.86 and 4 at 2.87 Å) [YAs₆ octahedron, angles 86 to 94°]", "Hf": "6 As (2 at 2.74 and 4 at 2.75 Å) [HfAs₆ octahedron]", "As1": "2 Hf at 2.75 Å, 1 Y at 2.86 Å and 3 Ca (1 at 2.90 and 2 at 2.98 Å)", "As2": "2 Hf at 2.74 and 2.75 Å, 1 Y at 2.87 Å and 3 Ca (1 at 2.92, 1 at 3.00 and 1 at 3.01 Å)"}, "shortest_distances_of_other_pairs_Å": {"Ca–Ca": 3.92, "Hf–Hf": 4.0}, "lowest_mixture_of_other_formulas": [{"formula": "CaHfAs2", "space_group": "R-3m", "share_of_atoms": 0.667, "formation_energy_eV_per_atom": -1.358, "structure_is_from": "Alexandria"}, {"formula": "CaAs", "space_group": "P-62m", "share_of_atoms": 0.167, "formation_energy_eV_per_atom": -1.288, "structure_is_from": "the Materials Project"}, {"formula": "YAs", "space_group": "Fm-3m", "share_of_atoms": 0.167, "formation_energy_eV_per_atom": -1.816, "structure_is_from": "the Materials Project"}], "energy_above_that_mixture_meV_per_atom": 27}, "notes_on_the_results": {"notes": ["Through its 6 As, each Ca shares edges with 6 Ca, 2 Y and 4 Hf, and corners with 2 Y and 4 Hf. Through its 6 As, Y shares edges with 6 Ca and 6 Hf, and corners with 6 Ca. Through its 6 As, Hf shares edges with 6 Ca, 3 Y and 3 Hf, and corners with 6 Ca.", "The formation energy is relative to fcc Ca, hcp Y (ferromagnetic in r²SCAN, unlike the real metal; the moments lower that metal by about 40 meV per Y atom), hcp Hf and black As (not its usual form).", "No moments survive from a start with parallel spins."]}, "run_times": {"relaxation_and_ground_state": ["The learned potential PET-MAD, first guess at the structure, which DFT may not use (12 atoms): 16 s on 4 vCPUs (AMD EPYC).", "r²SCAN single point, 2 runs (12 atoms): 22 s (5×5×5 k-mesh, light settings) and 23 s (36 k-points, spin-polarised) on 4 vCPUs (AMD EPYC).", "r²SCAN single point, 2 runs (12 atoms): 13 s (5×5×5 k-mesh, spin-polarised, light settings) and 18 s (288 k-points) on 16 vCPUs (AMD EPYC).", "r²SCAN relaxation (12 atoms, 180 k-points, 4 steps): 21 s on 16 vCPUs (AMD EPYC).", "r²SCAN single point with band energies (12 atoms, 180 k-points, bands at 222 k-points): 18 s on 16 vCPUs (AMD EPYC).", "r²SCAN single point with density of states (12 atoms, 80 k-points, 640-point k-mesh for the density of states): 23 s on 16 vCPUs (AMD EPYC).", "r²SCAN+SOC single point with density of states (12 atoms, 80 k-points, 640-point k-mesh for the density of states): 67 s on 16 vCPUs (AMD EPYC).", "Together these used 47 vCPU-minutes."]}}